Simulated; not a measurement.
{"formula": "Ba2Mg12Sn7", "space_group": "P-3", "property": "orbital make-up of the electronic states", "method": {"name": "r²SCAN, with Löwdin's projections of the states", "program": "our DFT code", "known_error": "In our tests on 61 crystals, our DFT code and VASP agreed within 0.05 eV on a centre and 1 point on a share nine times in ten, but another choice of orbitals often changes a share by 10 to 60% of itself, and typically moves a centre by 0.1 eV, or by 0.3 for an early metal's d and 0.7 for a metal's p."}, "notes": ["Our DFT code projects the states on free atoms' orbitals, made orthogonal by Löwdin's method, and our own script averages over energy, so counts and shares are approximate.", "A shell's centre is the mean energy of the middle 80% of its filled states, over all its element's atoms, and its marks are the means around their 10% and 90% points. Its count includes its share of the bonds, so a formally empty shell has one too.", "Energies are from the valence-band top, and states are counted down to −17 eV. A shell may have gaps between its marks, so its centre is a mean and needn't be a level. Weight in a distant band can pull a mark far out, and the centre too.", "The shares of the highest filled and the lowest empty state are means over any states that are degenerate with them. Those within 0.3 eV can differ, since a flatter band nearby can outweigh that state.", "The empty d shell of Ba is projected on for the shares, and not for the counts.", "The d shell of Ba is wide enough to take in part of the neighbours' states, so its weight in the filled states can be too high.", "These states are calculated without spin–orbit coupling, which would split Ba 5p and Sn 5p, and could mix or swap the make-up of the band edges.", "The remaining notes are on the crystal's structure and ground state.", "With spin–orbit coupling a gap in r²SCAN is usually too narrow, so it needn't be nearer the real one than the gap without."], "caution": "Some of these results are doubtful; see the notes after them.", "structure": {"cell": {"a": 11.712, "c": 4.684}, "sites": [["Ba", "2d", "1/3", "2/3", 0.2422], ["Mg", "6g", 0.0508, 0.4279, 0.7499], ["Mg", "6g", 0.1137, 0.2581, 0.2409], ["Sn", "1a", 0, 0, 0], ["Sn", "6g", 0.1157, 0.7039, 0.7438]], "relaxed_in": "r²SCAN", "starting_structure": "a calculated one from the Alexandria database"}, "values": {"filled_shells": {"Ba 5p": {"electrons_per_atom": 6.0, "centre_eV": -14.4, "lower_mark_eV": -14.5, "upper_mark_eV": -14.3}, "Sn 5s": {"electrons_per_atom": 1.7, "centre_eV": -7.7, "lower_mark_eV": -8.7, "upper_mark_eV": -4.4}, "Sn 5p": {"electrons_per_atom": 4.5, "centre_eV": -2.37, "lower_mark_eV": -4.4, "upper_mark_eV": -0.8}}, "shares_within_0.3_eV_of_the_valence_band_top_percent": {"Sn 5p": 79, "Ba 5d": 5, "Sn 5s": 1, "the rest": 16}, "shares_within_0.3_eV_of_the_conduction_band_bottom_percent": {"Ba 5d": 13, "Sn 5p": 11, "Sn 5s": 4, "the rest": 72}, "shares_of_the_highest_filled_state_percent": {"Sn 5p": 96, "the rest": 4}, "shares_of_the_lowest_empty_state_percent": {"Ba 5d": 15, "Sn 5p": 6, "Sn 5s": 3, "the rest": 76}}, "ground_state": {"method": "r²SCAN", "program": "our DFT code", "energy_above_hull_meV_per_atom": 0, "magnetic_order": "none"}, "notes_on_the_results": {"notes": ["The highest energy at which Ba 5p holds most of the states is −14.23 eV, and the next band begins 4.80 eV above that.", "The rest of the states lies in shells that aren't named, such as most elements' outer s, or in no orbital, as between the atoms. At the conduction-band bottom it is so large that the named shells are a poor description. Most metals' empty p shells aren't projected on, so their neighbours' counts and shares take in part of that weight.", "The remaining notes are on the crystal's structure and ground state.", "In r²SCAN, a gap as narrow as this crystal's is often half the real one, or less."]}, "run_times": {"this_property": ["Our DFT code, r²SCAN single point with density of states, 2 runs (21 atoms, 54 k-points, 432-point k-mesh for the density of states): 44 to 61 s each on 16 vCPUs (AMD EPYC).", "Of these, the runs added for the analysis of the shells (methods run: r²SCAN) used 16 vCPU-minutes.", "Of these, the runs added for the analysis of the band edges (methods run: r²SCAN) used 12 vCPU-minutes.", "A calculation may also rest on runs that weren't added for it."]}}